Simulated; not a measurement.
{"formula": "Hf2ZrZn6", "space_group": "P6/mmm", "property": "optical response and colour of a metal", "method": {"name": "r²SCAN", "program": "dft", "known_error": "In our tests on 21 metals, its reflectance near 633 nm missed the measured one by 4 percentage points in the median, but by 19 to 28 in copper, TiN and AuAl₂, and in an earlier test by 38 in VN."}, "notes": ["The spectrum is that of independent particles, without local fields or spin–orbit coupling. The free electrons' damping isn't calculated, but taken as 0.1 eV. The transitions between bands are smeared by 0.1 eV, and their lifetimes, which would smooth peaks and dips, are left out.", "A reflectance is a flat surface's at normal incidence, and the colour is that of its mirror reflection in daylight. They and ε are means over polarisations. The film is free-standing and has that mean ε, and the sunlight is AM1.5G. The sphere is far smaller than the wavelength, and a value for a range is a mean over photon energy.", "The lowest plasmon is taken as the first energy at which ε₁ rises through zero with an ε₂ under 2, or under 5 if that zero is sharp. The strongest peak of energy loss can lie far higher. Over 8 eV ε₁ often grazes zero, so the plasmon can be many eV wide, and another zero could have counted. Its energy hasn't been tested against measurement."], "structure": {"cell": {"a": 7.395, "c": 3.167}, "sites": [["Hf", "2c", "1/3", "2/3", 0], ["Zr", "1a", 0, 0, 0], ["Zn", "6k", 0.3341, 0, 0.5]], "relaxed_in": "r²SCAN", "starting_structure": "a calculated one from the Alexandria database"}, "values": {"unscreened_plasma_energy_of_free_electrons_eV": 4.57, "least_unscreened_plasma_energy_over_polarisations_eV": 4.39, "polarisation_of_plasmon_and_onset": "along c", "lowest_plasmon_eV": 15.7, "interband_onset_eV": null, "reflectance_percent": {"450 nm": 42, "550 nm": 46, "633 nm": 49, "650 nm": 49}, "permittivity_at_633_nm": {"ε1": -0.68, "ε2": 15}, "interband_ε2": {"0.5 eV": 17, "0.75 eV": 14, "1 eV": 22, "1.25 eV": 21, "1.5 eV": 21, "2 eV": 14, "3 eV": 10, "5 eV": 13}, "plasmonic_quality_−ε1/ε2_at_633_nm": 0.05, "colour_CIELAB": {"L*": 74, "a*": 1, "b*": 4, "C*": 5}, "sunlight_absorbed_by_an_opaque_piece_percent": 48, "daylight_through_a_10_nm_film_percent": 34, "width_of_hyperbolic_range_eV": 0.0, "absorption_of_a_small_sphere_in_water_um2_per_um3": {"400 to 700 nm": 17, "700 to 1350 nm": 6.8}, "mean_interband_ε2_from_800_to_2500_nm": 19}, "ground_state": {"method": "r²SCAN", "program": "dft", "energy_above_hull_meV_per_atom": 14, "magnetic_order": "none"}, "notes_on_the_results": {"notes": ["The free electrons' plasma energy is 4.57 eV (4.4 across c and 4.9 along c). The plasmon is given for light polarised along c, where the crystal conducts best. That polarisation's ε₁ first rises through zero at 1.15 eV, but with an ε₂ of 23 that is too damped to count as a plasmon. The lowest zero that is sharp, or has little loss, is the plasmon at 15.70 eV.", "Up to 8 eV, the mean ε₂ of the transitions between bands has local peaks of 22 at 1.3 eV and 14 at 4.6 eV. For light polarised along c, the ε₂ of the transitions between bands is already over 1 at 0.3 eV, the lowest energy that is looked at, so no onset is given. A clear window, in which it stays under 1 just above the plasmon, is looked for only where the plasmon lies under 5 eV.", "At 633 nm, by axis, ε is 3.4 + 12i across c and −8.9 + 19i along c. Depending on the polarisation, it reflects 42% across c and 63% along c, a contrast of 22 points by the unrounded values.", "The absorption of a small sphere of it in water has no strong, clear peak between 0.5 and 5 eV, but rises to 40 μm² per μm³ by 5 eV. The sphere's plasmon needs ε₁ near −3.5 and a small ε₂.", "From 1.63 eV to 3.04 eV, ε₁ is negative for one polarisation and positive for another, and that is the widest of several such stretches. But to count as hyperbolic it has to be larger in size than ε₂ in both, and no such range is 0.05 eV wide. Within that stretch it comes nearest at 2.30 eV, where ε is 5.0 + 12i across c and −4.6 + 11i along c."]}, "run_times": {"this_property": ["r²SCAN single point with independent-particle optics (9 atoms, 504 k-points, 131 bands, k·p interpolation between the k-points): 1.7 min on 4 vCPUs (AMD EPYC)."]}}